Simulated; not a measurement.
{"formula": "Ag4Au4In3", "space_group": "Immm", "property": "optical response and colour of a metal", "method": {"name": "r²SCAN", "program": "dft", "known_error": "In our tests on 21 metals, its reflectance near 633 nm missed the measured one by 4 percentage points in the median, but by 19 to 28 in copper, TiN and AuAl₂, and in an earlier test by 38 in VN."}, "notes": ["The spectrum is that of independent particles, without local fields or spin–orbit coupling. The free electrons' damping isn't calculated, but taken as 0.1 eV. The transitions between bands are smeared by 0.1 eV, and their lifetimes, which would smooth peaks and dips, are left out.", "A reflectance is a flat surface's at normal incidence, and the colour is that of its mirror reflection in daylight. They and ε are means over polarisations. The film is free-standing and has that mean ε, and the sunlight is AM1.5G. The sphere is far smaller than the wavelength, and a value for a range is a mean over photon energy.", "r²SCAN puts the filled d bands of Ag and Au too high, so any transitions from them begin too low, in a true metal by some tenths of an eV.", "The lowest plasmon is taken as the first energy at which ε₁ rises through zero with an ε₂ under 2, or under 5 if that zero is sharp."], "values": {"unscreened_plasma_energy_of_free_electrons_eV": 7.34, "least_unscreened_plasma_energy_over_polarisations_eV": 6.43, "polarisation_of_plasmon_and_onset": "along b", "lowest_plasmon_eV": null, "interband_onset_eV": null, "reflectance_percent": {"450 nm": 70, "550 nm": 77, "633 nm": 85, "650 nm": 86}, "permittivity_at_633_nm": {"ε1": -20, "ε2": 7.9}, "interband_ε2": {"0.5 eV": 136, "0.75 eV": 52, "1 eV": 28, "1.25 eV": 20, "1.5 eV": 16, "2 eV": 7.1, "3 eV": 6.2, "5 eV": 3.8}, "plasmonic_quality_−ε1/ε2_at_633_nm": 2.5, "colour_CIELAB": {"L*": 91, "a*": 3, "b*": 6, "C*": 7}, "sunlight_absorbed_by_an_opaque_piece_percent": 17, "daylight_through_a_10_nm_film_percent": 35, "width_of_hyperbolic_range_eV": 0.0, "absorption_of_a_small_sphere_in_water_um2_per_um3": {"400 to 700 nm": 18, "700 to 1350 nm": 1.6}, "mean_interband_ε2_from_800_to_2500_nm": 40}, "structure": {"cell": {"a": 3.485, "b": 3.706, "c": 32.132}, "sites": [["Ag", "4i", 0, 0, 0.0901], ["Ag", "4i", 0, 0, 0.2713], ["Au", "4i", 0, 0, 0.1819], ["Au", "4i", 0, 0, 0.4535], ["In", "2a", 0, 0, 0], ["In", "4i", 0, 0, 0.3622]], "relaxed_in": "r²SCAN", "starting_structure": "a calculated one from the Alexandria database"}, "ground_state": {"method": "r²SCAN", "program": "dft", "energy_above_hull_meV_per_atom": 69, "magnetic_order": "none"}, "notes_on_the_results": {"notes": ["The free electrons' plasma energy is 7.34 eV (7.7 along a, 7.8 along b and 6.4 along c). The plasmon is given for light polarised along b, where the crystal conducts best. That polarisation's ε₁ first rises through zero at 8.10 eV, but with an ε₂ of 2.4 that is too damped to count as a plasmon. With such a loss a zero counts only if its width is under a fifth of its energy, and this one's width is more than that energy. That polarisation has no plasmon up to 21 eV.", "For light polarised along b, the ε₂ of the transitions between bands is already over 1 at 0.3 eV, the lowest energy that is looked at, so no onset is given.", "At 633 nm, depending on the polarisation, it reflects 88% along a, 87% along b and 79% along c, a contrast of 10 points by the unrounded values.", "The absorption of a small sphere of it in water has no strong, clear peak between 0.5 and 5 eV, but rises to 111 μm² per μm³ by 5 eV. The sphere's plasmon needs ε₁ near −3.5 and a small ε₂.", "The remaining notes are on the crystal's structure and ground state.", "The crystal's relaxation began in space group C2/m with 11 atoms in the primitive cell, and ended within 0.03 Å of the higher symmetry of space group Immm."]}, "run_times": {"this_property": ["r²SCAN single point with independent-particle optics (11 atoms, 320 k-points, 160-point k-mesh for the optics, 159 bands, k·p interpolation between the k-points): 2.7 min on 4 vCPUs (Intel Xeon)."]}}